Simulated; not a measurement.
{"formula": "K2LiAlP2", "space_group": "Ibam", "property": "lattice thermal conductivity", "of": {"temperature_K": 300}, "method": {"name": "the phonons' Boltzmann equation with three-phonon, four-phonon and isotope scattering, and wave-like tunnelling between branches, on forces from r²SCAN", "program": "The DFT code, phono3py 4.13 and FourPhonon 1.3, with our own scripts for the force constants", "known_error": "In our test of r²SCAN near 300 K on 44 crystals that are bonded in three dimensions, it lay typically 13% above single crystals' measured values and 50% above polycrystals', and one in ten was off by a factor of 2."}, "notes": ["The crystal is taken as perfectly ordered, and any mixing of its elements on one kind of site, as in a solid solution, would usually lower the conductivity, and greatly if their masses differ widely.", "The conductivity is a mean over directions, for the perfect lattice as it is at 0 K, whether or not that survives to this temperature.", "The force constants were fitted to the forces in 118 randomly displaced supercells, with Born charges found by perturbation theory with r²SCAN.", "The strongest bonds set the cubic forces' share, which says little of a loosely held atom.", "The carriers' medians are weighted by the heat that each mode carries, and that of the free path needn't be the product of the other two. These medians follow whichever modes still carry the heat, so more scattering can raise them.", "The carriers' speed along a direction is only its part that way, and the figures that name no direction are of the mean.", "Branches are counted from the lowest at each wavevector.", "The phonons' mesh has 810 wavevectors, and a listed mode's share of the heat is that of all its equivalent wavevectors together. The modes nearest Γ also stand for the longer waves that the mesh misses, so their shares, and those of the lowest frequencies, depend on the mesh.", "Tunnelling between branches is in the conductivity, and is left out of the shares of the heat and of the medians.", "Wavevectors q are in the reciprocal axes of the conventional cell. After ≡ comes the shortest equivalent one.", "The remaining notes are on the crystal's structure and ground state.", "The gap in r²SCAN is typically 20 to 30% too narrow, by our tests."], "values": {"conductivity_W_per_m_K": 4.0, "conductivity_by_axis_W_per_m_K": {"a": 4.3, "b": 2.0, "c": 5.8}, "isotopically_pure_conductivity_W_per_m_K": 4.1, "conductivity_in_100_nm_grains_W_per_m_K": 3.0, "conductivity_by_axis_within_one_100_nm_grain_W_per_m_K": {"a": 3.1, "b": 1.4, "c": 4.4}, "frequency_below_which_heat_is_carried_in_100_nm_grains_cm-1": {"50%": 78, "90%": 203}, "percent_of_heat_by_the_lowest_three_branches_in_100_nm_grains": 64, "lattice_thermal_diffusivity_mm2_per_s": 2.5, "isochoric_heat_capacity_MJ_per_m3_K": 1.62, "heat_carriers": {"median_free_path_nm": 27, "median_speed_km_per_s": 2.9, "median_lifetime_ps": 7.6, "percent_of_heat_capacity_that_carries_half_the_heat": 1.5}, "heat_carriers_along_the_best_direction": {"median_speed_km_per_s": 2.5, "median_lifetime_ps": 6.8, "percent_of_heat_capacity_that_carries_half_the_heat": 1.3}, "heat_carriers_along_the_worst_direction": {"median_speed_km_per_s": 1.8, "median_lifetime_ps": 14, "percent_of_heat_capacity_that_carries_half_the_heat": 0.37}, "frequency_below_which_heat_is_carried_cm-1": {"50%": 66, "90%": 186}, "percent_of_heat_by_frequency_cm-1": {"0 to 25": 10, "25 to 50": 25, "50 to 75": 22, "75 to 100": 16, "100 to 125": 7, "125 to 150": 4, "150 to 175": 3, "175 to 200": 4, "200 to 225": 2, "225 to 250": 2, "over 250": 4}, "percent_of_heat_by_branch": {"1": 27, "2": 22, "3": 24, "4": 1, "5": 1, "6": 1, "7 to 36": 24}, "modes_that_carry_the_most_heat": [{"branch": 3, "at": "q = (0, 1/5, 1/9)", "equivalent_wavevectors": 4, "frequency_cm-1": 41, "speed_km_per_s": 5.7, "lifetime_ps": 24, "percent_of_heat": 2.4}, {"branch": 3, "at": "q = (0, 0, 1/9)", "equivalent_wavevectors": 2, "frequency_cm-1": 38, "speed_km_per_s": 6.1, "lifetime_ps": 30, "percent_of_heat": 2.2}, {"branch": 3, "at": "q = (1/9, 1/5, 1/9)", "equivalent_wavevectors": 8, "frequency_cm-1": 53, "speed_km_per_s": 5.3, "lifetime_ps": 12, "percent_of_heat": 1.9}, {"branch": 3, "at": "q = (1/9, 1/5, 0)", "equivalent_wavevectors": 4, "frequency_cm-1": 39, "speed_km_per_s": 5.2, "lifetime_ps": 20, "percent_of_heat": 1.6}, {"branch": 3, "at": "q = (1/9, 0, 0)", "equivalent_wavevectors": 2, "frequency_cm-1": 35, "speed_km_per_s": 5.7, "lifetime_ps": 22, "percent_of_heat": 1.4}, {"branch": 3, "at": "q = (0, 1/5, 0)", "equivalent_wavevectors": 2, "frequency_cm-1": 21, "speed_km_per_s": 4.6, "lifetime_ps": 50, "percent_of_heat": 1.4}, {"branch": 3, "at": "q = (1/9, 0, 1/9)", "equivalent_wavevectors": 4, "frequency_cm-1": 49, "speed_km_per_s": 5.5, "lifetime_ps": 14, "percent_of_heat": 1.4}, {"branch": 1, "at": "q = (1/9, 0, 0)", "equivalent_wavevectors": 2, "frequency_cm-1": 17, "speed_km_per_s": 2.9, "lifetime_ps": 80, "percent_of_heat": 1.3}], "heat_capacity_weighted_anharmonic_linewidth_percent_of_frequency": 1.5, "cubic_forces_at_classical_thermal_displacements_percent_of_harmonic": 21, "four_phonon_percent_of_heat_carrying_phonons_scattering": 8, "tunnelling_percent_of_conductivity": 4}, "structure": {"cell": {"a": 6.145, "b": 14.741, "c": 6.092}, "sites": [["K", "8j", 0.2265, 0.1741, 0], ["Li", "4a", 0, 0, 0.25], ["Al", "4b", 0.5, 0, 0.25], ["P", "8j", 0.2207, 0.4114, 0]], "relaxed_in": "r²SCAN", "starting_structure": "a calculated one from the Materials Project"}, "ground_state": {"method": "r²SCAN", "program": "dft", "energy_above_hull_meV_per_atom": 0, "magnetic_order": "none"}, "notes_on_the_results": {"notes": ["The conductivity would be 9% higher without four-phonon scattering, and unchanged in the relaxation-time approximation.", "Our own correction for the longest sound waves, which phono3py's mesh samples poorly, gives 10% of the conductivity.", "The grains' walls are taken to scatter every phonon. The conductivity in grains includes 0.16 W/(m K) of tunnelling, which was calculated again with the walls' scattering added to the modes' widths. The values by axis within one grain include tunnelling.", "Tunnelling isn't calculated again for the mean values without four-phonon scattering and with one isotope of each element, but is held at 0.16 W/(m K).", "By the fitted force constants, the lowest optical mode at Γ is 108 cm⁻¹, moving the atoms mostly along c, with 99% of its kinetic energy on K; and the lowest mode of the waves that double the cell, at the zone-boundary point q = (0, 0, 1) ≡ (0, 1, 0), is 45 cm⁻¹, moving the atoms mostly along c, with 41% of its kinetic energy on P, 35% on K and 19% on Al. A mode can be low because its atoms are heavy, so these shares needn't show which atom is held most loosely.", "A separate calculation of its harmonic spectrum, by frozen waves, found no imaginary mode at its own wavevectors."]}, "run_times": {"this_property": ["Drawing of randomly displaced supercells: 1 s on 4 vCPUs (Intel Xeon).", "r²SCAN single point, 90 runs: from 7 s (60 atoms, 4 k-points) to 28 s (60 atoms, 6 k-points) on 16 vCPUs, summing to 18 min.", "r²SCAN single point, 32 runs: from 13 s to 22 s (both of those: 36 atoms, 2×2×2 k-mesh) on 4 vCPUs (AMD EPYC), summing to 9.7 min.", "r²SCAN DFPT permittivity and Born charges with their ground state (12 atoms, 64 k-points, further k-points of its own for the field's response): 10 s on 16 vCPUs (AMD EPYC).", "phono3py and FourPhonon, phonon Boltzmann transport with three-phonon scattering and randomly sampled four-phonon processes, after a fit of force constants to given forces (12 atoms, 810 three-phonon q-points): 6.5 min on 16 vCPUs (AMD EPYC).", "Together these used 7.3 vCPU-hours."]}}